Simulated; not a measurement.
{"formula": "MgInF3", "space_group": "C2/m", "property": "point defect", "of": {"defect": "F vacancy", "site": ["F", "4i", 0.1574, 0, 0.2267]}, "method": {"name": "r²SCAN+rVV10 supercell at one k-point, searched from several starting structures in PBEsol, corrected for its size, and set against HSE06's band edges", "program": "VASP 6.6.1, with our DFT code for the band edges and the permittivity, and pydefect 0.10.1 for the correction", "known_error": "Seven anion vacancies' levels were 0.6 eV from measured ones on average; formation energies were 0.5 eV off for Schottky and Frenkel pairs, nearly all in halides, and a like calculation of neutral oxygen vacancies was 0.8 eV off."}, "notes": ["Only the nearest neighbours are listed, so longer bonds may be left out.", "The remaining notes are on the crystal's structure and ground state.", "The gap of a halide in r²SCAN+rVV10 is typically 25 to 35% too narrow, by our tests."], "caution": "Some of these results are doubtful; see the notes after them.", "values": {"stable_charges": null, "transition_levels": null, "formation_energy_with_fermi_level_at_valence_band_top_eV": null, "formation_energy_with_fermi_level_in_mid_gap_eV": null}, "structure": {"cell": {"a": 9.688, "b": 3.886, "c": 8.736, "beta": 105.75}, "sites": [["Mg", "4i", 0.1296, 0, 0.4344], ["In", "4i", 0.3538, 0, 0.15], ["F", "4i", 0.0815, 0, 0.6466], ["F", "4i", 0.1574, 0, 0.2267], ["F", "4i", 0.3429, 0, 0.5394]], "relaxed_in": "r²SCAN+rVV10", "starting_structure": "a calculated one from the Alexandria database"}, "ground_state": {"method": "r²SCAN+rVV10", "program": "our DFT code", "energy_above_hull_meV_per_atom": 94, "magnetic_order": "none"}, "notes_on_the_results": {"notes": ["Charges from +1 to −1 were calculated, in a supercell of 50 atoms whose images lie 9.6 Å apart. There, at one mean-value k-point, away from Γ, VASP relaxed nine defect structures with PBEsol, and then, with r²SCAN+rVV10, the best at each charge that the defect held. A relaxation stops, often at its first step in the second functional, once it is predicted to gain under 4 meV more in the first or 8 meV in the second, and that gain is counted. One that runs out of steps may have up to 50 meV left. The size correction (after Kumagai and Oba) uses a static permittivity of 6 to 40 by axis. Of two sites it is on the one that is lowest at a charge of +1, by 1.48 eV in PBEsol. Its other charges were started only there, and on another site its levels may differ.", "The band edges are HSE06's, by our DFT code, 2.9 eV apart. Aligned by the mean electrostatic potential, HSE06's valence-band top lies 0.21 eV below r²SCAN+rVV10's, and its conduction-band bottom 0.21 eV above r²SCAN+rVV10's, whose gap is 2.46 eV with the supercell's settings. Unless it is said below, a deep level stays put while those edges move, so its depth changes by that edge's shift.", "The defect's levels aren't settled, since at a charge of −1 the whole cell rearranged. Started from the same rearrangement, the perfect supercell falls by 0.14 eV in PBEsol, so at the search's rough settings the crystal itself isn't stable.", "The study goes on without counting those runs of the defect, so none of the numbers below is settled. As the Fermi level rises through the gap, the defect's charge goes from +1 to 0, then −1. (+1/0) lies 2.28 eV above the valence-band top and 0.61 eV below the conduction-band bottom. (0/−1) lies 2.67 eV above the valence-band top and 0.22 eV below the conduction-band bottom.", "At a charge of +1, one In atom nearby moves 1.4 Å away from the site, and then has 2 F at 2.39 to 2.44 Å. At a charge of 0, with one unpaired electron and 71% of the atoms' spin on five In, one In atom nearby moves 1.5 Å away from the site, and then has 2 F at 2.39 Å, while one other In atom moves 0.9 Å towards the site. At a charge of −1, one In atom nearby moves 1.7 Å, and then has 2 F at 2.39 to 2.54 Å.", "Formation energy, not settled: 0.35 eV with the Fermi level in mid-gap (−1.10 eV at the valence-band top and 0.97 eV at the conduction-band bottom), under the conditions of growth that favour the defect most, with a chemical potential, counted from the element at 0 K, of −3.79 eV for F, in equilibrium with elemental In and solid InF₃ (structure by analogy). Where the energy is below zero, the defect would form until it had moved the Fermi level. These energies put the crystal 94 meV per atom above its competing phases of other formulas, so it is taken as level with them, which narrows the chemical potentials' range or fixes them.", "At a charge of 0 the defect can capture a hole from the valence-band top, which frees 2.28 eV. Its luminescence isn't settled, since its levels aren't, so these numbers are only for information. The atoms then move, by 11.3 amu^½ Å in mass-weighted distance, and give 0.78 eV to phonons, so the emission peaks at 1.51 eV. Of that relaxation, 0.40 eV is the correction for the cell's size, mostly for the ions' polarisation beyond it. The motion and its forces are only those within the cell. By the forces that set off that motion, the phonons' mean energy is 19 meV, and so the Huang–Rhys factor is 42. That makes the band 0.28 eV wide at half its height in the cold, and 0.48 eV at 300 K. The two states' parabolas cross 0.73 eV up, which is the classical barrier to capture without light. Any error in HSE06's gap passes into these energies.", "At a charge of −1 at least one starting structure didn't settle, or rearranged the whole cell, and is left out. It didn't settle on every site, so a lower one may have been missed.", "These further numbers aren't settled. Another state at a charge of −1 isn't counted, since the whole cell rearranged. If it is counted, then by r²SCAN+rVV10's own states, at +1, 0 and −1, (0/−1) lies 0.51 eV below the conduction-band bottom. A rearranged cell's energy may include the 0.14 eV that the perfect supercell gains too."]}, "run_times": {"this_property": ["Our DFT code, r²SCAN single point, 2 runs (10 atoms): 9 s (60 k-points) and 18 s (240 k-points) on 4 vCPUs (AMD EPYC).", "Our DFT code, r²SCAN single point with band energies, 3 runs (10 atoms, 60 k-points): from 7 s (bands at 30 k-points) to 18 s (bands at 114 k-points) on 4 vCPUs (AMD EPYC), summing to 36 s.", "Our DFT code, HSE06 single point with band energies (10 atoms, 60 k-points, bands at 4 k-points): 55 s on 16 vCPUs (Intel Xeon).", "Our DFT code, r²SCAN single point with band energies (10 atoms, 144 k-points, bands at 4 k-points): 10 s on 4 vCPUs (Intel Xeon).", "Our DFT code, r²SCAN DFPT Γ-point phonons, permittivity and Born charges with their ground state (10 atoms, 98 k-points, further k-points of its own for the field's response): 55 s on 16 vCPUs (Intel Xeon).", "pydefect, finite-size charge corrections, 11 runs: 2 to 3 s each on 4 vCPUs, summing to 23 s.", "Its runs, timed or not, include those on the perfect crystal, and any on an element, but not those behind its hull of competing phases."]}}